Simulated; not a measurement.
{"formula": "Ni2IrSn", "space_group": "P4/mmm", "property": "orbital make-up of the electronic states", "method": {"name": "r²SCAN, with Löwdin's projections of the states", "program": "our DFT code", "known_error": "In our tests on 61 crystals, our DFT code and VASP agreed within 0.05 eV on a centre and 1 point on a share nine times in ten, but another choice of orbitals often changes a share by 10 to 60% of itself, and typically moves a centre by 0.1 eV, or by 0.3 for an early metal's d and 0.7 for a metal's p."}, "notes": ["Our DFT code projects the states on free atoms' orbitals, made orthogonal by Löwdin's method, and our own script averages over energy, so counts and shares are approximate.", "A shell's centre is the mean energy of the middle 80% of its filled states, over all its element's atoms, and its marks are the means around their 10% and 90% points. Its count includes its share of the bonds, so a formally empty shell has one too.", "Energies are from the Fermi level, and states are counted down to −12 eV, or −17 for Sn 5s and Sn 5p. A shell may have gaps between its marks, so its centre is a mean and needn't be a level. Weight in a distant band can pull a mark far out, and the centre too.", "Densities of states are of both spins, and are converged to about 5%, except beside narrow peaks and in dips. Those at the Fermi level are averaged over about 0.1 eV, so beside a steep edge they take in its tail.", "The rest of the states lies in shells that aren't named, such as most elements' outer s, or in no orbital, as between the atoms. Most metals' empty p shells aren't projected on, so their neighbours' counts and shares take in part of that weight.", "These states are calculated without spin–orbit coupling, which would split Ir 5d and Sn 5p.", "The remaining notes are on the crystal's structure and ground state.", "r²SCAN can give a metal moments that are too large, or that the real one lacks, and can choose the wrong order."], "values": {"filled_shells": {"Ni 3d": {"electrons_per_atom": 8.8, "centre_eV": -1.86, "lower_mark_eV": -3.8, "upper_mark_eV": -0.7}, "Ir 5d": {"electrons_per_atom": 8.2, "centre_eV": -2.87, "lower_mark_eV": -5.2, "upper_mark_eV": -0.7}, "Sn 5s": {"electrons_per_atom": 1.4, "centre_eV": -8.61, "lower_mark_eV": -10.7, "upper_mark_eV": -2.6}, "Sn 5p": {"electrons_per_atom": 2.8, "centre_eV": -4.73, "lower_mark_eV": -7.3, "upper_mark_eV": -1.8}}, "states_at_the_fermi_level_per_eV_per_atom": 0.57, "mean_states_per_eV_per_atom_in_ranges_from_the_fermi_level": {"−1.5 to 0 eV": 1.82, "−0.3 to 0 eV": 0.71, "0 to 0.3 eV": 0.58, "0 to 1.5 eV": 0.43}, "shares_at_the_fermi_level_percent": {"Ni 3d": 50, "Ir 5d": 31, "Sn 5p": 6, "Sn 5s": 6, "the rest": 8}, "states_at_the_fermi_level_per_eV_per_atom_of_its_element": {"Ni 3d": 0.57, "Ir 5d": 0.71, "Sn 5s": 0.13, "Sn 5p": 0.13}}, "structure": {"cell": {"a": 3.8, "c": 3.796}, "sites": [["Ni", "2e", 0, 0.5, 0.5], ["Ir", "1a", 0, 0, 0], ["Sn", "1c", 0.5, 0.5, 0]], "relaxed_in": "r²SCAN", "starting_structure": "a calculated one from the Alexandria database"}, "ground_state": {"method": "r²SCAN", "program": "our DFT code", "energy_above_hull_meV_per_atom": 49, "magnetic_order": "ferromagnetic"}, "notes_on_the_results": {"notes": ["Within 1.5 eV of the Fermi level the density of states, per eV and atom and averaged over about 0.1 eV, is highest (3.08) at −1.30 eV. It stays above half of that from −1.88 to −0.63 eV, which reaches beyond those 1.5 eV. Within 1.5 eV of the Fermi level it is lowest (0.31) at +0.65 eV."]}, "run_times": {"this_property": ["Our DFT code, r²SCAN single point with density of states (4 atoms, 9×9×9 k-mesh, 17×17×17 k-mesh for the density of states, spin-polarised): 60 s on 4 vCPUs (Intel Xeon)."]}}